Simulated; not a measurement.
{"material": "amorphous Sb₃₈Ge₂₀Te₂₃Se₁₉", "nominal_atomic_percent": {"Ge": 20.0, "Sb": 38.0, "Se": 19.0, "Te": 23.0}, "how_its_cells_were_made": "A learned potential (a NEP) cooled 6 melts of about 100 atoms (starting temperature 1200 K) at 0.7 to 2.1 K/ps, under 0.3 GPa, and another, PET-MAD, annealed them. VASP, in r²SCAN+rVV10 without spin, then relaxed each glass's atoms and volume at 0 K. The melts were cooled under a load, which was chosen to bring six trial glasses near their measured densities. So fast a quench leaves more disorder than a real glass has, and the composition may really crystallise or unmix.", "cell": "Number 2 of 6. One cell's values scatter about the glass's.", "atoms_in_the_cell": {"Ge": 20, "Sb": 38, "Se": 19, "Te": 23}, "structure": {"method": "A learned potential's quench, last relaxed in r²SCAN+rVV10 by our DFT code.", "cubic_cell_side_angstrom": 14.61, "positions_angstrom": {"Ge": [[5.77, 11.7, 10.08], [7.23, 0.32, 11.37], [8.14, 6.92, 6.78], [3.78, 5.64, 5.33], [9.29, 12.58, 9.48], [3.6, 5.73, 1.72], [10.17, 5.24, 12.73], [7.93, 3.5, 13.16], [12.47, 1.33, 4.92], [4.12, 6.04, 12.35], [6.6, 8.39, 1.3], [5.16, 5.31, 14.46], [9.57, 1.21, 0.84], [13.44, 8.28, 13.98], [13.8, 5.61, 4.05], [14.43, 10.46, 5.21], [0.15, 7.29, 7.22], [14.26, 1.62, 1.93], [1.15, 2.91, 7.47], [7.83, 12.61, 1.72]], "Sb": [[11.53, 14.22, 1.64], [9.73, 2.4, 4.39], [3.98, 8.73, 12.1], [7.72, 4.47, 4.17], [11.86, 6.46, 8.9], [1.29, 13.06, 14.53], [0.91, 9.75, 2.01], [11.15, 12.36, 6.73], [1.35, 6.8, 0.55], [13.01, 3.29, 13.42], [6.52, 12.62, 7.7], [7.63, 6.09, 0.42], [1.31, 8.8, 10.88], [9.53, 9.35, 13.33], [5.0, 4.71, 10.14], [12.66, 2.31, 10.67], [12.79, 8.57, 4.25], [3.91, 9.6, 7.57], [1.49, 5.62, 12.52], [6.63, 10.01, 13.77], [5.72, 9.05, 9.8], [3.6, 1.27, 1.46], [13.32, 12.92, 4.95], [8.19, 7.03, 12.27], [7.3, 0.5, 4.79], [11.5, 10.11, 11.15], [2.58, 0.87, 8.53], [7.68, 10.62, 5.41], [14.43, 12.82, 9.18], [11.39, 10.37, 2.33], [6.55, 0.91, 7.57], [1.27, 2.8, 13.04], [9.84, 2.9, 7.56], [2.21, 11.15, 9.48], [11.12, 8.04, 0.72], [4.1, 12.37, 6.3], [9.7, 6.58, 4.59], [10.55, 4.23, 10.18]], "Se": [[13.22, 0.64, 14.35], [7.44, 0.52, 1.6], [13.66, 11.57, 1.68], [4.01, 4.07, 3.4], [1.63, 3.04, 1.05], [8.94, 0.46, 9.54], [7.65, 12.35, 11.48], [0.13, 9.78, 7.49], [3.36, 14.53, 13.87], [3.79, 12.51, 11.14], [1.95, 10.72, 4.22], [6.04, 12.3, 0.05], [2.61, 10.86, 0.39], [13.34, 10.49, 12.86], [3.1, 4.26, 7.24], [13.93, 5.53, 1.56], [11.27, 12.66, 10.97], [7.37, 3.73, 10.74], [0.83, 0.22, 10.43]], "Te": [[4.51, 1.03, 5.52], [10.14, 12.33, 0.09], [11.48, 4.97, 6.46], [7.07, 4.53, 6.95], [0.15, 2.79, 4.99], [4.33, 8.16, 2.52], [9.6, 12.99, 4.43], [1.32, 14.15, 2.58], [10.34, 3.53, 1.81], [8.47, 9.07, 3.06], [14.48, 4.14, 9.47], [12.04, 0.96, 7.51], [5.6, 11.81, 3.92], [12.55, 6.47, 12.17], [9.49, 1.25, 12.81], [2.29, 7.0, 8.92], [3.8, 2.23, 10.72], [11.04, 9.42, 6.34], [0.85, 13.59, 6.69], [6.02, 8.21, 5.92], [5.3, 2.76, 13.97], [9.2, 7.74, 9.04], [1.44, 6.96, 4.74]]}}, "density": {"method": "The volume that VASP's r²SCAN+rVV10 gave after the learned potential's quench.", "known_error": "It was about 4% under the measured density in 32 chalcogenide glasses and films.", "g_per_cm3": 5.6}, "thermal_conductivity": {"method": "Calculated by the harmonic theory of Allen and Feldman, in r²SCAN+rVV10 without spin, by our plane-wave PAW DFT code. That relaxed the cell's atoms again at its volume, to 0.003 eV/Å, and found its force constants by perturbation theory, at 300 eV and Γ. They were interpolated to 4×4×4 wavevectors. The long-ranged forces of the Born charges are left out in this cell, and the levels there are smeared by 0.05 eV. A mode's diffusivity sums its couplings to the others by the heat flux, and we gave that sum's delta function a Gaussian's standard deviation of 0.31 meV, which is four spacings of the lower half of the modes. The modes have Bose–Einstein statistics, and the structure is frozen at every temperature. Anharmonicity, the long free paths of sound waves, any electrons' heat and a film's interfaces are left out.", "known_error": "It usually reads low, and it failed its check on changes. For about 35 chalcogenide glasses and films at room temperature, it gave a median of about 0.75 of the measured value, and 0.6 to 1.15 for eight in ten. Most bulk selenides read about 0.7, as did Ge₂Sb₂Te₅, the best-measured film, while one laboratory's films and two Te-rich glasses mostly read high. It followed the changes among bulk Ge–Ga–Se glasses, but among like tellurides it did worse than assuming none. Other temperatures are unchecked, and many such glasses soften or crystallise below 600 K.", "at_300_k_w_per_m_k": 0.152, "along_x_y_and_z_at_300_k_w_per_m_k": [0.151, 0.164, 0.141], "by_temperature_w_per_m_k": {"100 K": 0.143, "150 K": 0.148, "200 K": 0.15, "250 K": 0.152, "300 K": 0.152, "400 K": 0.153, "500 K": 0.153, "600 K": 0.153}, "notes_on_the_results": {"cautions": ["Its response to a field was very uneven, or off by over 10% by the program's estimate, so it was run again without the field."]}}, "notes_on_the_results": {"remarks": ["1 of the 6 melts showed Bragg peaks at first, and ended amorphous only when cooled again, faster."]}, "run_times": ["r²SCAN+rVV10 relaxation, perturbation theory with a field and Allen–Feldman sums in our DFT code (100 atoms): 1,232 s on 16 vCPUs (AMD EPYC).", "r²SCAN+rVV10 relaxation, perturbation theory and Allen–Feldman sums in our DFT code (100 atoms): 959 s on 16 vCPUs (AMD EPYC)."]}